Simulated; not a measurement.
{"formula": "AgPd2Te3", "space_group": "P-3m1", "property": "orbital make-up of the electronic states", "method": {"name": "r²SCAN, with Löwdin's projections of the states", "program": "our DFT code", "known_error": "In our tests on 61 crystals, our DFT code and VASP agreed within 0.05 eV on a centre and 1 point on a share nine times in ten, but another choice of orbitals often changes a share by 10 to 60% of itself, and typically moves a centre by 0.1 eV, or by 0.3 for an early metal's d and 0.7 for a metal's p."}, "notes": ["Our DFT code projects the states on free atoms' orbitals, made orthogonal by Löwdin's method, and our own script averages over energy, so counts and shares are approximate.", "A shell's centre is the mean energy of the middle 80% of its filled states, over all its element's atoms, and its marks are the means around their 10% and 90% points. Its count includes its share of the bonds, so a formally empty shell has one too.", "Energies are from the Fermi level, and states are counted down to −12 eV, or −17 for Te 5s and Te 5p. A shell may have gaps between its marks, so its centre is a mean and needn't be a level. Weight in a distant band can pull a mark far out, and the centre too.", "Densities of states are of both spins, and are converged to about 5%, except beside narrow peaks and in dips. Those at the Fermi level are averaged over about 0.1 eV, so beside a steep edge they take in its tail.", "The rest of the states lies in shells that aren't named, such as most elements' outer s, or in no orbital, as between the atoms. Most metals' empty p shells aren't projected on, so their neighbours' counts and shares take in part of that weight.", "These states are calculated without spin–orbit coupling, which would split Te 5p.", "The remaining notes are on the crystal's structure and ground state.", "r²SCAN puts Cu's and Ag's filled d levels too high, so such a compound's gap is typically 0.6 to 1.1 eV too narrow, and can close."], "structure": {"cell": {"a": 8.017, "c": 5.237}, "sites": [["Ag", "2d", "1/3", "2/3", 0.3264], ["Pd", "1a", 0, 0, 0], ["Pd", "3e", 0.5, 0, 0], ["Te", "6i", 0.1752, 0.8248, 0.7502]], "relaxed_in": "r²SCAN", "starting_structure": "a calculated one from the Alexandria database"}, "values": {"filled_shells": {"Ag 4d": {"electrons_per_atom": 9.9, "centre_eV": -3.84, "lower_mark_eV": -4.6, "upper_mark_eV": -2.7}, "Pd 4d": {"electrons_per_atom": 9.2, "centre_eV": -3.06, "lower_mark_eV": -4.8, "upper_mark_eV": -1.5}, "Te 5s": {"electrons_per_atom": 1.8, "centre_eV": -11.27, "lower_mark_eV": -12.2, "upper_mark_eV": -6.6}, "Te 5p": {"electrons_per_atom": 4.2, "centre_eV": -2.9, "lower_mark_eV": -5.2, "upper_mark_eV": -0.5}}, "states_at_the_fermi_level_per_eV_per_atom": 0.21, "mean_states_per_eV_per_atom_in_ranges_from_the_fermi_level": {"−1.5 to 0 eV": 0.73, "−0.3 to 0 eV": 0.44, "0 to 0.3 eV": 0.12, "0 to 1.5 eV": 0.31}, "shares_at_the_fermi_level_percent": {"Te 5p": 74, "Pd 4d": 13, "Ag 4d": 3, "Te 5s": 2, "the rest": 8}, "states_at_the_fermi_level_per_eV_per_atom_of_its_element": {"Ag 4d": 0.034, "Pd 4d": 0.081, "Te 5s": 0.009, "Te 5p": 0.31}}, "ground_state": {"method": "r²SCAN", "program": "our DFT code", "energy_above_hull_meV_per_atom": 30, "magnetic_order": "none"}, "notes_on_the_results": {"notes": ["Within 1.5 eV of the Fermi level the density of states, per eV and atom and averaged over about 0.1 eV, is highest (1.12) at −1.25 eV. Within 1.5 eV of the Fermi level it is lowest (0.11) at +0.15 eV."]}, "run_times": {"this_property": ["Our DFT code, r²SCAN single point with density of states (12 atoms, 175 k-points, 1,300-point k-mesh for the density of states): 25 s on 16 vCPUs (AMD EPYC)."]}}